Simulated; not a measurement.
{"material": "amorphous Y₅₂Hf₄₈ oxide", "family": "amorphous high-κ oxides", "design": {"base": "Hf", "second": "Y", "second_percent": 52, "third": null, "third_percent": 0, "fourth": null, "fourth_percent": 0, "nitrogen": 0}, "nominal_atomic_percent": {"Hf": 17.52, "O": 63.5, "Y": 18.98}, "method": "One cell of this glass, which learned potentials quenched from the melt and DFT then relaxed. One cell's values scatter about the glass's. Springs kept the hot anions from pairing. So fast a quench leaves more disorder than a real glass has, and the composition may really crystallise or unmix. VASP then calculated the cells in r²SCAN+rVV10 at one k-point, without spin. A cell counts as relaxed if no force is over 0.15 eV/Å. A learned potential proposes how the ions follow a strain or a field, and directions in which it slides are pinned. That can leave one cell's modulus a fifth too high. The moduli are Voigt's averages, an upper bound. Neighbours are counted within 1.32 times the cation's usual distance to its three nearest anions, and their means are over the cations. The mean bond length averages each kind of bond's median. The formation energy is from the elements' crystals and molecules, whose runs had their own cutoff and k-meshes, with no correction. The electrons' responses are plain r²SCAN's. The spectrum is of independent electrons on a finer mesh, with the empty bands raised by HSE06's shift. Tauc's line is fitted where α is 30,000 to 200,000 per cm, and no gap is given where it ends well below the cells' lowest transitions. The index is at 633 nm, from ε∞ in a finite field, with that spectrum's dispersion.", "check_against_measurements": {"summary": "Against measurements on dense films and bulk glasses of oxides and oxynitrides, this method's mean error, and its root-mean-square error in a change, were: density 1% low and 5% (45 cases); Young's modulus 18% low and 21% (29 cases); index 1% high and 3% (34 cases); dielectric constant κ 3% low and 37% (76 cases); Tauc gap 13% low and 23% (31 cases, and 1 with no value). Over amorphous materials of all sorts, they were 1% high and 2% for 50 bond lengths, and 1% high and 13% for 53 coordination numbers. No formation energy or thermal conductivity was compared.", "properties": {"density": {"bar": "met", "least_change_taken_as_resolved": "12%"}, "Young's modulus": {"bar": "missed, with an error in a change of 21% (23% among films), against a bar of 11% and 64% for predicting no change", "least_change_taken_as_resolved": "26%"}, "refractive index": {"bar": "missed, with an error in a change of 4.1% among films, against a bar of 3.5% and 19% for predicting no change", "least_change_taken_as_resolved": "7%"}, "dielectric constant κ": {"bar": "missed, with an error in a change of 37% (45% among films), against a bar of 15% and 90% for predicting no change", "least_change_taken_as_resolved": "57%"}, "Tauc gap": {"bar": "missed, with an error in a change of 23%, against a bar of 9% and 39% for predicting no change", "least_change_taken_as_resolved": "26%"}, "mean bond length": {"bar": "missed, with an error in a change of 2.7% among films, against a bar of 2% and 22% for predicting no change", "least_change_taken_as_resolved": "4%"}, "mean coordination number": {"bar": "missed, with an error in a change of 13% (15% among films), against a bar of 10% and 69% for predicting no change", "least_change_taken_as_resolved": "17%"}}}, "atoms_in_the_cell": {"Hf": 18, "O": 66, "Y": 20}, "density_g_per_cm3": 7.315, "youngs_modulus_gpa": 101.311, "mean_coordination": 6.447, "mean_bond_length_angstrom": 2.211, "formation_energy_ev_per_atom": -3.79, "static_dielectric_constant": 21.525, "refractive_index": 2.048, "tauc_gap_ev": 5.422, "bulk_modulus_gpa": 109.955, "shear_modulus_gpa": 37.622, "electronic_dielectric_constant": 4.071, "hse06_gap_between_levels_at_gamma_ev": 5.254, "failures": [], "structure_from_the_learned_potential": {"cubic_cell_side_angstrom": 11.142, "positions_angstrom": {"Hf": [[7.91, 2.648, 6.635], [4.89, 6.01, 10.086], [9.317, 10.376, 6.546], [5.816, 9.121, 0.816], [1.796, 11.139, 8.133], [3.955, 4.109, 1.456], [0.535, 9.68, 3.229], [3.494, 2.45, 9.237], [1.242, 5.363, 10.028], [0.301, 10.146, 0.158], [8.405, 5.525, 4.148], [3.446, 0.041, 2.721], [5.716, 0.225, 8.384], [10.829, 7.29, 5.14], [7.297, 5.461, 1.101], [8.974, 0.877, 1.221], [1.169, 1.297, 5.302], [5.293, 6.765, 3.451]], "O": [[7.889, 1.894, 11.062], [4.902, 7.444, 5.38], [5.63, 8.671, 2.791], [4.485, 1.853, 7.515], [2.187, 9.116, 7.484], [10.835, 10.849, 8.002], [7.023, 4.353, 7.472], [4.577, 10.733, 4.499], [7.527, 6.754, 2.769], [10.389, 2.266, 1.935], [11.0, 0.156, 4.366], [1.869, 3.874, 2.019], [6.408, 2.005, 5.381], [8.242, 4.212, 2.427], [5.977, 3.532, 1.058], [9.638, 3.52, 7.752], [1.079, 5.912, 5.603], [4.401, 7.922, 11.0], [5.067, 9.733, 7.251], [8.469, 3.657, 4.925], [9.921, 10.234, 1.7], [4.367, 10.609, 1.039], [3.668, 11.136, 8.957], [4.735, 4.207, 9.088], [6.828, 5.41, 10.243], [2.553, 1.547, 3.88], [3.49, 2.48, 0.309], [10.314, 5.808, 3.476], [1.118, 8.682, 4.918], [0.988, 1.911, 7.255], [0.085, 3.645, 10.653], [9.04, 6.319, 5.88], [1.478, 0.056, 1.655], [10.47, 0.731, 10.86], [2.567, 0.176, 6.194], [7.147, 10.676, 1.377], [2.133, 4.032, 8.759], [7.304, 1.599, 8.201], [10.158, 8.786, 10.37], [5.337, 1.695, 9.845], [2.088, 7.191, 9.642], [7.459, 8.026, 0.379], [10.115, 8.412, 3.592], [3.286, 3.998, 5.979], [0.728, 8.594, 1.461], [6.065, 10.037, 9.965], [9.251, 1.21, 6.028], [0.735, 6.096, 0.704], [1.578, 9.804, 9.842], [4.339, 3.863, 3.399], [10.227, 8.522, 6.725], [7.8, 10.204, 7.803], [11.054, 5.932, 8.509], [8.029, 1.325, 3.032], [0.518, 3.177, 4.892], [3.209, 5.342, 11.104], [6.297, 5.309, 4.606], [4.785, 6.867, 8.296], [1.645, 1.486, 9.67], [7.844, 9.701, 5.22], [9.162, 5.903, 0.535], [5.301, 5.965, 1.426], [7.678, 7.459, 8.256], [2.649, 9.462, 3.234], [3.289, 6.415, 3.043], [5.207, 1.322, 2.837]], "Y": [[3.723, 8.865, 9.065], [1.275, 2.096, 0.753], [10.552, 4.576, 1.54], [8.838, 5.678, 7.971], [10.636, 1.988, 9.039], [6.664, 10.72, 3.662], [6.774, 3.263, 9.6], [5.764, 1.212, 0.712], [4.978, 5.147, 6.799], [0.867, 4.221, 6.967], [6.625, 8.433, 6.597], [8.08, 8.994, 9.638], [9.508, 7.876, 1.509], [2.498, 7.303, 1.145], [3.268, 9.174, 5.478], [0.434, 8.249, 8.555], [9.753, 2.197, 4.019], [2.262, 4.624, 4.089], [6.484, 3.106, 3.414], [4.259, 1.754, 5.393]]}}, "structure_relaxed_by_dft": {"cubic_cell_side_angstrom": 11.114, "positions_angstrom": {"Hf": [[7.892, 2.667, 6.63], [4.809, 5.99, 10.031], [9.306, 10.36, 6.537], [5.837, 9.078, 0.819], [1.79, 0.001, 8.101], [3.933, 4.095, 1.471], [0.527, 9.662, 3.207], [3.492, 2.41, 9.216], [1.212, 5.358, 10.041], [0.367, 10.167, 0.132], [8.356, 5.512, 4.138], [3.446, 0.024, 2.701], [5.743, 0.246, 8.341], [10.774, 7.28, 5.106], [7.243, 5.508, 1.09], [8.954, 0.832, 1.218], [1.153, 1.295, 5.288], [5.277, 6.74, 3.464]], "O": [[7.868, 1.875, 11.038], [4.915, 7.427, 5.382], [5.584, 8.65, 2.783], [4.525, 1.886, 7.473], [2.204, 9.092, 7.462], [10.809, 10.808, 8.002], [7.006, 4.362, 7.468], [4.568, 10.706, 4.486], [7.414, 6.71, 2.798], [10.364, 2.23, 1.938], [10.955, 0.151, 4.354], [1.829, 3.886, 2.004], [6.409, 1.974, 5.366], [8.199, 4.224, 2.402], [5.951, 3.535, 1.033], [9.611, 3.544, 7.732], [1.045, 5.919, 5.608], [4.412, 7.885, 10.977], [5.068, 9.728, 7.227], [8.43, 3.645, 4.9], [9.963, 10.199, 1.681], [4.377, 10.559, 1.022], [3.666, 0.067, 8.909], [4.692, 4.184, 9.068], [6.74, 5.452, 10.206], [2.519, 1.514, 3.85], [3.482, 2.476, 0.299], [10.277, 5.729, 3.483], [1.08, 8.689, 4.921], [1.003, 1.906, 7.248], [0.055, 3.64, 10.638], [8.943, 6.373, 5.857], [1.511, 0.078, 1.628], [10.423, 0.728, 10.818], [2.555, 0.167, 6.165], [7.165, 10.631, 1.354], [2.101, 4.006, 8.799], [7.33, 1.615, 8.21], [10.197, 8.752, 10.33], [5.346, 1.689, 9.814], [2.107, 7.164, 9.643], [7.48, 7.963, 0.393], [10.14, 8.312, 3.472], [3.207, 3.989, 5.991], [0.814, 8.622, 1.41], [6.04, 10.01, 9.94], [9.262, 1.229, 6.054], [0.624, 6.158, 0.737], [1.641, 9.779, 9.8], [4.289, 3.794, 3.412], [10.194, 8.504, 6.712], [7.778, 10.202, 7.796], [11.036, 5.929, 8.501], [8.0, 1.317, 3.017], [0.5, 3.168, 4.887], [3.14, 5.332, 11.113], [6.244, 5.242, 4.612], [4.761, 6.862, 8.25], [1.62, 1.461, 9.664], [7.845, 9.689, 5.216], [9.111, 5.805, 0.446], [5.221, 5.927, 1.449], [7.681, 7.481, 8.286], [2.64, 9.417, 3.221], [3.259, 6.385, 3.078], [5.189, 1.308, 2.821]], "Y": [[3.742, 8.888, 9.063], [1.272, 2.113, 0.745], [10.473, 4.509, 1.546], [8.819, 5.701, 7.965], [10.588, 1.988, 9.014], [6.647, 10.688, 3.67], [6.765, 3.283, 9.612], [5.757, 1.195, 0.701], [4.951, 5.127, 6.77], [0.892, 4.212, 6.966], [6.636, 8.405, 6.609], [8.094, 9.022, 9.651], [9.751, 7.737, 1.327], [2.526, 7.289, 1.162], [3.266, 9.144, 5.472], [0.466, 8.213, 8.516], [9.718, 2.18, 4.016], [2.208, 4.617, 4.081], [6.468, 3.095, 3.4], [4.243, 1.762, 5.354]]}}, "run_times": ["melt and quench on the learned potential PET-MAD-S 1.6 (with VASP's single points, to correct its pressure), 6 runs (96 to 104 atoms): 7,079 to 14,884 s each on 4 vCPUs (AMD EPYC).", "r²SCAN+rVV10 relaxation in VASP, 6 runs (96 to 104 atoms): 472 to 7,644 s each on 16 vCPUs (AMD EPYC, Intel Xeon).", "r²SCAN response to a field in VASP, 4 runs (96 to 104 atoms): 1,933 to 3,213 s each on 16 vCPUs (AMD EPYC).", "r²SCAN+rVV10 force constants in VASP, 4 runs (96 to 104 atoms): 607 to 1,058 s each on 16 vCPUs (AMD EPYC).", "r²SCAN+rVV10 elastic constants in VASP, 6 runs (96 to 104 atoms): 1,005 to 2,116 s each on 16 vCPUs (AMD EPYC).", "HSE06 levels in VASP, 4 runs (96 to 104 atoms): 305 to 1,297 s each on 16 vCPUs (AMD EPYC).", "r²SCAN optical spectrum in VASP, 4 runs (96 to 104 atoms): 846 to 1,387 s each on 16 vCPUs (AMD EPYC)."]}